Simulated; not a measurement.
{"formula": "BaZnMo2O8", "space_group": "P-3m1", "property": "surface energy and band edges", "of": {"face": "(1 0 -1 2)", "termination": "half a plane of O, with half a plane of O at 1.01 Å and MoO2 at 1.37 Å beneath it as cut"}, "method": {"name": "r²SCAN on a slab, with HSE06 for the band edges that are marked so", "program": "dft", "known_error": "In our tests on ten faces, ionisation energies were on average 0.4 eV off in HSE06 and 0.8 in r²SCAN, and up to 1.1 and 1.7 too low (MgO), and seven faces' affinities 0.3 and 0.4 eV off on average, and up to 0.9 and 1.2; the surface energy is untested."}, "notes": ["The band edges are the crystal's own, and leave out the face's states in the gap.", "The cut isn't flat, but goes round some atoms.", "The cut breaks 11.4 Ba–O (2.79 to 3.31 Å) and 2.9 Zn–O (2.06 Å) bonds per nm², for the two new faces together.", "The slab is bare and stoichiometric. A learned potential (PET-OMat) chose its cut and starting positions, from which r²SCAN relaxed it, with its middle held. A reconstruction may have been missed.", "The remaining notes are on the crystal's structure and ground state.", "In a wide-gap oxide of Ti, V, Nb, Ta, Mo or W, the gap in r²SCAN is typically 0 to 15% below the measured edge of absorption, by our tests."], "caution": "Some of these results are doubtful; see the notes after them.", "values": {"surface_energy_J_per_m2": 0.36, "ionisation_energy_eV": 7.72, "electron_affinity_eV": 3.17, "ionisation_energy_hse06_eV": 8.57, "electron_affinity_hse06_eV": 2.84, "gap_at_face_eV": 3.94, "filled_surface_states_above_valence_top_eV": 0.4, "empty_surface_states_below_conduction_bottom_eV": 0.21, "tensile_surface_stress_averaged_over_directions_N_per_m": 1.0, "outer_atoms_move_out_from_slab_middle_A": {"O": -0.34}}, "structure": {"cell": {"a": 5.728, "c": 7.118}, "sites": [["Ba", "1a", 0, 0, 0], ["Zn", "1b", 0, 0, 0.5], ["Mo", "2d", "1/3", "2/3", 0.2471], ["O", "2d", "1/3", "2/3", 0.0014], ["O", "6i", 0.1626, 0.8374, 0.3195]], "relaxed_in": "r²SCAN", "starting_structure": "a calculated one from the Alexandria database", "slab": {"atoms": 72, "thickness_A": 17.4, "surface_cell": {"a": 5.73, "b": 12.21, "gamma": 90.0}}}, "ground_state": {"method": "r²SCAN", "program": "dft", "energy_above_hull_meV_per_atom": 33, "magnetic_order": "none"}, "notes_on_the_results": {"notes": ["The surface stress isn't converged with thickness: a thinner slab gives 1.3 N/m."]}, "run_times": {"this_property": ["The learned potential PET-OMat, first guess at the structure, which DFT may not use (12 atoms): 8 s on 4 vCPUs (Intel Xeon).", "The learned potential PET-OMat, screening and relaxations of candidate slabs, 3 runs (at most 128 atoms): from 92 s (1 face) to 9.7 min (12 faces) on 16 vCPUs (Intel Xeon), summing to 15 min.", "r²SCAN relaxation in a fixed cell, 6 runs (cell with vacuum): from 13 s (36 atoms, 9 k-points, 6 steps) to 54 s (72 atoms, 6 k-points, 7 steps) on 16 vCPUs, summing to 3.2 min.", "r²SCAN single point, 6 runs (cell with vacuum): from 13 s (36 atoms, 12 k-points) to 2.0 min (72 atoms, 8 k-points) on 16 vCPUs, summing to 4.6 min.", "r²SCAN single point, 6 runs: from 10 s (12 atoms, 72 k-points) to 31 s (48 atoms, 3 k-points, cell with vacuum) on 4 vCPUs, summing to 1.9 min.", "r²SCAN single point with band energies, 3 runs (cell with vacuum): from 36 s (60 atoms, 12 k-points, bands at 22 k-points) to 77 s (72 atoms, 8 k-points, bands at 18 k-points) on 16 vCPUs (AMD EPYC), summing to 2.8 min.", "r²SCAN single point with band energies (12 atoms, 36 k-points, bands at 1 k-point): 5 s on 4 vCPUs (Intel Xeon).", "HSE06 single point with band energies (12 atoms, 36 k-points, bands at 2 k-points): 18 s on 16 vCPUs (AMD EPYC).", "HSE06 single point, 3 runs (cell with vacuum): from 26 s (36 atoms, 6 k-points) to 52 s (48 atoms, 3 k-points) on 16 vCPUs, summing to 1.8 min.", "Together these used 7.4 vCPU-hours.", "These runs were for 3 cuts of its faces together."]}}